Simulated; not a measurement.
{"formula": "NaAgSnI4", "space_group": "Imma", "property": "relaxed structure and formation energy", "method": {"name": "r²SCAN+rVV10", "program": "our DFT code"}, "notes": ["A learned potential took the relaxation's first steps, and DFT finished it. No distortion of lower symmetry was looked for, except any that an order of spins or orbitals brings, so the crystal may be unstable against one.", "The values with spin–orbit coupling rest on a further run, with no atom moved. All the others leave it out. In our tests on six compounds, our DFT code and VASP differed by 0.01 eV per atom on average in the coupling's effect on the formation energy.", "The hull is built from a list of measured and predicted phases of these elements, in the same method. Most of those were relaxed by a learned potential and then loosely by DFT, which in a few left the potential's cell as it was.", "In our tests the cohesive energies of 22 transition metals missed by 0.4 eV per atom on average, and a compound carries its elements' errors in proportion.", "A label such as I1 counts that element's sites, in the structure's order.", "The formation energy is relative to bcc Na, fcc Ag, grey Sn and solid I₂.", "Our list of phases has no other structure of this formula, so none was compared.", "r²SCAN+rVV10 puts Cu's and Ag's filled d levels too high, so such a compound's gap is typically 1 to 2 eV too narrow, and can close."], "values": {"formation_energy_eV_per_atom": -0.696, "energy_above_hull_meV_per_atom": 26, "cohesive_energy_eV_per_atom": 2.64, "band_gap_eV": 2.08, "gap_is_direct": false, "least_direct_gap_eV": 2.42, "density_g_per_cm3": 4.8, "volume_Å3_per_atom": 37.43, "magnetic_order": "none", "formation_energy_with_spin_orbit_eV_per_atom": -0.678, "band_gap_with_spin_orbit_eV": 1.99, "least_direct_gap_with_spin_orbit_eV": 2.28, "dimensions_of_bonding": 3, "is_polar": false, "nearest_neighbours_Å": {"Ag–I": 2.79, "Na–I": 3.13, "Sn–I": 3.16}, "neighbours": {"Na": "6 I (4 at 3.13 and 2 at 3.20 Å) [NaI₆ octahedron]", "Ag": "4 I (2 at 2.79 and 2 at 2.87 Å) [AgI₄ tetrahedron, angles 102 to 117°]", "Sn": "6 I (2 at 3.16 and 4 at 3.20 Å) [SnI₆ octahedron]", "I1": "1 Ag at 2.79 Å, 2 Na at 3.13 Å and 1 Sn at 3.16 Å", "I2": "1 Ag at 2.87 Å, 2 Sn at 3.20 Å and 1 Na at 3.20 Å"}, "lowest_mixture_of_other_formulas": [{"formula": "SnI2", "space_group": "P3m1", "share_of_atoms": 0.429, "formation_energy_eV_per_atom": -0.523, "structure_is_by_analogy": true}, {"formula": "AgI", "space_group": "P6_3mc", "share_of_atoms": 0.286, "formation_energy_eV_per_atom": -0.269, "structure_is_from": "the Materials Project"}, {"formula": "NaI", "space_group": "Fm-3m", "share_of_atoms": 0.286, "formation_energy_eV_per_atom": -1.472, "structure_is_from": "the Materials Project"}], "energy_above_that_mixture_meV_per_atom": 26}, "structure": {"cell": {"a": 8.96, "b": 9.116, "c": 12.831}, "sites": [["Na", "4c", 0.25, 0.25, 0.25], ["Ag", "4e", 0, 0.25, 0.6403], ["Sn", "4a", 0, 0, 0], ["I", "8h", 0, 0.0106, 0.246], ["I", "8i", 0.2505, 0.25, 1.0004]], "relaxed_in": "r²SCAN+rVV10", "before_relaxation": {"source": "a calculated one from the Alexandria database", "space_group": "Imma", "cell": {"a": 9.151, "b": 9.227, "c": 13.081}, "sites": [["Na", "4c", 0.25, 0.25, 0.25], ["Ag", "4e", 0, 0.25, 0.6389], ["Sn", "4a", 0, 0, 0], ["I", "8h", 0, 0.0091, 0.2443], ["I", "8i", 0.2485, 0.25, 0.9997]]}}, "notes_on_the_results": {"notes": ["Through its 6 I, Na shares edges with 2 Na and 4 Sn, and corners with 6 Ag. Through its 4 I, Ag shares corners with 6 Na and 6 Sn. Through its 6 I, Sn shares edges with 4 Na and 2 Sn, and corners with 6 Ag.", "No moments survive from a start with parallel spins.", "The band gap is indirect, from a point near k = (0.67, 0.2, 0.07) to Γ. The least direct gap lies at the zone-boundary point k = (0.5, 0, 0.5). Here k is in the reciprocal axes of the conventional cell."], "on_the_method": {"known_error": "On compounds with a large volume per atom in our tests, it missed measured formation enthalpies by 0.06 eV per atom and volumes by 1.7% on average. Its competing phases and elements may have used any of our builds. Put on one zero, their energies agreed within 0.13 meV per atom in nine of ten, but about one magnetic run in fifty ended in another state."}}, "run_times": {"relaxation_and_ground_state": ["The learned potential PET-MAD, first guess at the structure, which DFT may not use (14 atoms): 16 s on 4 vCPUs (AMD EPYC).", "Our DFT code, r²SCAN+rVV10 single point, 2 runs (14 atoms, 16 k-points): 20 s and 25 s (spin-polarised) on 4 vCPUs (Intel Xeon).", "Our DFT code, r²SCAN+rVV10 relaxation (14 atoms, 16 k-points, 7 steps): 48 s on 4 vCPUs (Intel Xeon).", "Our DFT code, r²SCAN+rVV10 relaxation (14 atoms, 72 k-points, 2 steps): 17 s on 16 vCPUs (Intel Xeon).", "Our DFT code, r²SCAN+rVV10 single point with band energies, 2 runs (14 atoms, 16 k-points): 13 s (bands at 56 k-points) and 18 s (bands at 30 k-points) on 16 vCPUs (Intel Xeon).", "Our DFT code, r²SCAN+rVV10 single point with band energies (14 atoms, 16 k-points, bands at 15 k-points): 30 s on 4 vCPUs (Intel Xeon).", "Our DFT code, r²SCAN+rVV10+SOC single point with band energies (14 atoms, 16 k-points, bands at 9 k-points): 22 s on 16 vCPUs (Intel Xeon).", "Together these used 28 vCPU-minutes."]}}